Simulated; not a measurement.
{"formula": "LaPt3Si", "space_group": "P4mm", "property": "plasma frequency and Fermi velocity", "method": {"name": "r²SCAN", "program": "The DFT code and BoltzTraP2 26.3.1", "known_error": "In our tests on 28 metals, its plasma frequencies missed the measured ones by 13% in the median and were mostly too high, most of all in the magnets Fe and FeSn, at 1.7 and 2.6 times the measured."}, "notes": ["BoltzTraP2 interpolated the bands from 205 irreducible k-points. The sums over the Fermi surface are at 300 K, without spin–orbit coupling. The plasma frequency is Drude's, unscreened. All electrons are taken to have one mean free path λ, which isn't calculated. Correlations that make electrons heavier are left out."], "structure": {"cell": {"a": 4.137, "c": 5.475}, "sites": [["La", "1a", 0, 0, 0], ["Pt", "1b", 0.5, 0.5, 0.1403], ["Pt", "2c", 0.5, 0, 0.496], ["Si", "1b", 0.5, 0.5, 0.7174]], "relaxed_in": "r²SCAN", "starting_structure": "a calculated one from the Materials Project"}, "values": {"plasma_frequency_eV": 4.45, "rms_fermi_velocity_1e5_m_per_s": 4.79, "resistivity_times_mean_free_path_1e-16_ohm_m2": 13.6, "lowest_plasma_frequency_eV": 3.99, "highest_plasma_frequency_eV": 5.25, "resistivity_times_mean_free_path_along_best_axis_1e-16_ohm_m2": 11.0, "resistivity_times_mean_free_path_along_worst_axis_1e-16_ohm_m2": 15.4}, "ground_state": {"method": "r²SCAN", "program": "dft", "energy_above_hull_meV_per_atom": 0, "magnetic_order": "none"}, "notes_on_the_results": {"notes": ["The plasma frequency is 3.99 eV in the ab plane and 5.25 along c, with a root mean square of 4.45. On their own k-mesh, these sums have 0.62 states per eV and atom at the Fermi level.", "The resistivity times λ is 15.4 × 10⁻¹⁶ Ω m² in the ab plane and 11.0 along c, with a harmonic mean of 13.6."]}, "run_times": {"this_property": ["r²SCAN single point with band energies, 3 runs (5 atoms, 490 k-points): from 18 s (bands at 90 k-points) to 26 s (bands at 320 k-points) on 4 vCPUs (AMD EPYC), summing to 63 s.", "BoltzTraP2, band interpolation and Boltzmann transport, 2 runs (5 atoms, 3 bands): 7 s (205 irreducible k-points) and 9 s (90 irreducible k-points) on 4 vCPUs (AMD EPYC).", "Together these used 5.3 vCPU-minutes."]}}